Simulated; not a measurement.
{"material": "amorphous SiO₂/largely crystalline HfO₂ with an oxide layer of 50% Dy and 50% Zr, at 3.6×10¹⁴ cations/cm²", "family": "thinner and thicker dipole layers between amorphous silica and largely crystalline hafnia", "design": {"dopant": "Dy", "codopant": "Zr", "share": 50, "cations": 4}, "added_cations_1e14_per_cm2": {"Dy": 1.81, "Zr": 1.81}, "method": "Learned potentials made this structure. NEP89 quenched the two films, and PET-MAD relaxed them, and then, with every mass set to 25 u, melted the middle of the stack at 5000 K, held it at 3200 K for 4.5 ps, cooled it to 1400 K in 9 ps and then to 100 K, and relaxed it. r²SCAN in our DFT code at 500 eV (PAW, Γ point, dipole correction) then relaxed it for up to 12 steps, towards 0.12 eV/Å. Atoms tagged 0 stayed where the potentials put them, and those tagged 2 moved as one body. The undoped stacks' and crystalline oxides' values were calculated beforehand in our DFT code, with the same PAW files. A threshold shift is the vacuum step of a blank, which is the same stack with a layer of HfO₂, less this stack's. The learned potential is poor for open 4f shells, so it melted Y in place of Dy, and only the DFT relaxation tells the two apart. There Dy is trivalent, with its 4f electrons held in the core, so their levels are left out of the gap. The blank's layer has as many cations as this one. What HSE06 adds to the blank is taken from a blank with eight. No cell was tested for whether bonds still join the silica to the hafnia.", "check_against_measurements": "At this dose the method failed its check. With La, Al and Y, mean shifts from the blank were 0.165 V off, where predicting no shift gives 0.166, though the three came out in the measured order. From the stack with no layer, which wasn't the check's zero, they were 0.05 V off. The measured values were interpolated or scaled from other doses, and the other elements and quantities are unchecked at this one. Measured with Dy alone, in other stacks: about −0.25 V from a 1 nm cap, of which an unknown share reached the interface (Van Elshocht et al., Journal of Vacuum Science and Technology B 27, 209, 2009). No measured shift was compared for Zr.", "limits": "There is no silicon channel, gate metal or fixed charge, and the layer was put at the interface by hand. The potentials have no explicit long-range electrostatics. PET-MAD's energies favour large dipoles more than r²SCAN's do, so it probably exaggerates differences between layers. The slab's free faces can set its gap. The melt's height is fixed by an assumed volume for each oxide, which the added thickness mostly repeats.", "note": "This is one small glass. Its step scatters from glass to glass by 0.6 to 1.2 V, depending on the layer, so only the mean of many is a prediction. A state's shares are as our DFT code divides it among the atoms, and another division would give other shares.", "caution": "Some of these results are doubtful; see the notes after them.", "zero_of_the_shifts": "The blank only adds HfO₂ to HfO₂, which should shift nothing, yet its vacuum step lies 0.21 ± 0.05 V from that of the stack with no layer, for an unknown cause. So the zero of these shifts is unsure by about that much, and those from the blank were mostly more negative than the measured ones. This layer's mean shift is negative from the blank and positive from the stack with no layer, so the calculation doesn't show which way it moves a threshold.", "threshold_shift_of_all_cells_V": {"mean": -0.064, "standard_error": 0.065, "cells": 128, "mean_from_the_stack_with_no_layer": 0.15}, "r2SCAN": {"vacuum_step_hafnia_less_silica_eV": -1.259, "slab_gap_eV": 4.489, "highest_filled_state_shares": {"Si": 0.02, "O": 0.96, "Hf": 0.02, "Zr": 0.0, "Dy": 0.0}, "lowest_empty_state_shares": {"Si": 0.0, "O": 0.4, "Hf": 0.59, "Zr": 0.0, "Dy": 0.0}, "threshold_shift_V": -0.062, "largest_force_left_eV_per_angstrom": 0.099, "dopants": {"Dy": {"effective_coordination_number": 4.73, "oxygen_bond_angstrom": 2.223, "share_of_its_oxygens_on_Si": 0.56, "share_of_its_oxygens_on_Hf": 0.56}, "Zr": {"effective_coordination_number": 4.8, "oxygen_bond_angstrom": 2.027, "share_of_its_oxygens_on_Si": 0.11, "share_of_its_oxygens_on_Hf": 0.78}}, "Si_O_Si_bridges": 44, "oxygens_on_one_Si": 8, "O_O_bonds": 0}, "structure_from_the_learned_potentials": {"cell_angstrom": [10.5, 10.5, 28.0], "elements": "Si Si O O O O Si Si O Si Si Si O O Si O O O O O Si Si Si O Si Si O O Si Si O Si O O O O O Si Si O O O O O O O O O O O Si O Si O O O Si O O O Si O O O O O O O O Si Si O O O O O Hf Hf Hf O O O Hf O O O O O Hf O Hf O Hf O O O O Hf O O Hf O Hf Hf Hf O O Hf Hf O Hf O O O O O Hf O O O O O Hf Hf Hf O Hf O Hf O O O O O O Hf O O O O O Hf O Hf O O O Zr Dy O O O O Zr Dy", "tags": "11101110100010000010101010011111000100001110011001001010010111100110010111211111121212222121212112221222111211222212111221212112221111222222112111111111111", "positions_angstrom": [[1.682, 10.155, 12.37], [8.087, 1.108, 9.222], [1.83, 5.703, 9.551], [2.651, 1.291, 7.247], [1.742, 8.623, 12.893], [8.225, 1.127, 12.708], [4.925, 8.018, 12.3], [8.625, 1.405, 6.137], [8.285, 6.871, 12.496], [2.862, 2.906, 7.177], [1.826, 6.92, 8.53], [10.411, 3.842, 6.088], [5.146, 6.42, 12.36], [6.499, 3.457, 7.411], [7.624, 4.631, 7.455], [4.256, 3.054, 6.256], [7.015, 5.874, 6.631], [8.949, 10.359, 5.715], [6.386, 8.745, 12.227], [7.37, 8.236, 5.589], [9.286, 0.313, 11.821], [3.783, 0.12, 7.284], [2.715, 4.438, 9.944], [3.461, 9.398, 6.253], [7.796, 8.164, 11.692], [7.291, 8.768, 8.795], [8.755, 1.414, 7.781], [0.155, 5.798, 12.231], [0.162, 4.239, 11.772], [7.769, 3.954, 10.328], [6.096, 4.312, 17.122], [5.11, 4.86, 11.879], [2.096, 7.242, 5.384], [6.136, 8.044, 7.905], [7.091, 1.838, 5.651], [10.292, 7.683, 14.143], [9.135, 4.276, 7.0], [0.604, 6.722, 5.871], [6.324, 7.329, 6.442], [3.176, 3.6, 8.636], [0.348, 3.337, 13.097], [8.958, 9.243, 11.883], [7.389, 2.435, 9.841], [7.843, 4.937, 9.018], [9.776, 2.42, 5.506], [7.565, 7.894, 10.11], [1.79, 8.28, 9.404], [1.421, 3.504, 6.671], [3.222, 7.095, 7.707], [9.298, 3.916, 10.954], [3.409, 7.758, 6.229], [8.639, 8.682, 7.836], [9.598, 6.435, 13.359], [4.869, 7.239, 5.72], [4.074, 8.411, 10.941], [10.0, 7.893, 5.606], [8.78, 8.806, 6.188], [2.26, 10.303, 10.871], [7.026, 10.352, 9.043], [6.621, 4.424, 11.377], [1.385, 7.954, 14.407], [1.988, 6.592, 15.063], [1.659, 3.763, 11.06], [5.224, 0.85, 7.06], [3.758, 9.966, 8.745], [2.682, 0.627, 13.259], [4.112, 4.843, 10.584], [0.204, 5.249, 5.251], [0.657, 6.54, 7.489], [3.023, 9.198, 9.97], [5.748, 2.313, 6.539], [9.277, 0.736, 10.257], [1.92, 9.272, 15.284], [6.157, 2.51, 19.073], [7.884, 2.508, 22.744], [4.429, 3.882, 12.946], [3.807, 10.212, 14.676], [4.668, 4.265, 18.574], [4.725, 7.753, 18.625], [3.615, 6.02, 18.804], [3.7, 2.355, 18.469], [2.634, 6.012, 22.737], [9.997, 7.763, 18.602], [10.325, 2.51, 22.687], [7.619, 9.671, 15.204], [7.886, 6.006, 22.739], [2.627, 9.511, 22.741], [10.279, 7.763, 20.73], [9.03, 7.759, 22.316], [8.608, 7.584, 17.082], [6.443, 9.507, 21.216], [0.937, 2.639, 19.05], [9.031, 0.756, 22.319], [0.851, 7.81, 17.194], [7.556, 4.254, 20.927], [5.25, 0.987, 14.269], [6.456, 0.805, 17.084], [3.777, 0.758, 22.317], [5.029, 0.757, 20.732], [7.558, 0.755, 20.931], [2.101, 2.693, 17.195], [5.03, 7.756, 20.73], [3.777, 7.76, 22.314], [3.78, 4.259, 22.318], [10.231, 0.781, 18.686], [6.187, 9.466, 18.991], [8.969, 9.746, 18.324], [1.194, 6.012, 21.211], [7.334, 2.678, 17.347], [6.14, 5.992, 19.111], [6.444, 6.006, 21.215], [7.557, 7.759, 20.929], [5.029, 4.258, 20.734], [10.281, 0.758, 20.731], [0.89, 9.492, 19.122], [10.326, 6.011, 22.684], [2.194, 6.141, 17.13], [8.844, 6.006, 19.005], [3.631, 9.56, 18.9], [2.307, 7.763, 20.922], [2.309, 0.762, 20.925], [3.754, 0.222, 16.659], [6.443, 2.504, 21.217], [7.41, 5.995, 17.54], [1.191, 9.512, 21.211], [8.943, 2.349, 18.513], [4.897, 0.67, 18.51], [10.321, 9.512, 22.686], [1.194, 2.511, 21.213], [2.632, 2.511, 22.742], [6.091, 7.615, 17.088], [9.161, 5.312, 14.4], [0.892, 5.98, 18.977], [8.626, 4.376, 17.068], [5.068, 9.507, 22.684], [9.031, 4.256, 22.314], [5.074, 2.507, 22.69], [5.076, 6.011, 22.69], [7.879, 9.508, 22.749], [2.308, 4.261, 20.927], [3.291, 4.372, 16.996], [10.035, 4.331, 18.636], [10.28, 4.257, 20.728], [2.166, 9.45, 17.405], [0.278, 0.442, 12.439], [1.785, 2.631, 15.247], [0.724, 4.294, 16.982], [7.201, 0.867, 14.396], [10.005, 3.581, 15.149], [8.192, 2.238, 15.499], [4.342, 8.611, 13.687], [1.071, 0.788, 17.217], [3.389, 7.801, 17.082], [7.361, 9.253, 17.125], [2.568, 2.869, 13.293]]}, "structure_after_r2SCAN": {"cell_angstrom": [10.5, 10.5, 28.0], "elements": "Si Si O O O O Si Si O Si Si Si O O Si O O O O O Si Si Si O Si Si O O Si Si O Si O O O O O Si Si O O O O O O O O O O O Si O Si O O O Si O O O Si O O O O O O O O Si Si O O O O O Hf Hf Hf O O O Hf O O O O O Hf O Hf O Hf O O O O Hf O O Hf O Hf Hf Hf O O Hf Hf O Hf O O O O O Hf O O O O O Hf Hf Hf O Hf O Hf O O O O O O Hf O O O O O Hf O Hf O O O Zr Dy O O O O Zr Dy", "tags": "11101110100010000010101010011111000100001110011001001010010111100110010111211111121212222121212112221222111211222212111221212112221111222222112111111111111", "positions_angstrom": [[1.676, 10.152, 12.347], [8.093, 1.103, 9.22], [1.858, 5.712, 9.558], [2.651, 1.291, 7.247], [1.739, 8.616, 12.849], [8.215, 1.112, 12.665], [4.94, 8.022, 12.271], [8.625, 1.405, 6.137], [8.292, 6.854, 12.471], [2.862, 2.906, 7.177], [1.826, 6.92, 8.53], [10.411, 3.842, 6.088], [5.183, 6.429, 12.316], [6.499, 3.457, 7.411], [7.624, 4.631, 7.455], [4.256, 3.054, 6.256], [7.015, 5.874, 6.631], [8.949, 10.359, 5.715], [6.401, 8.752, 12.205], [7.37, 8.236, 5.589], [9.289, 0.293, 11.8], [3.783, 0.12, 7.284], [2.736, 4.441, 9.941], [3.461, 9.398, 6.253], [7.805, 8.152, 11.675], [7.291, 8.768, 8.795], [8.755, 1.414, 7.781], [0.174, 5.786, 12.204], [0.179, 4.226, 11.75], [7.782, 3.95, 10.322], [6.085, 4.324, 17.059], [5.133, 4.862, 11.874], [2.096, 7.242, 5.384], [6.136, 8.044, 7.905], [7.091, 1.838, 5.651], [10.294, 7.673, 14.103], [9.135, 4.276, 7.0], [0.604, 6.722, 5.871], [6.324, 7.329, 6.442], [3.176, 3.6, 8.636], [0.37, 3.323, 13.069], [8.973, 9.224, 11.858], [7.4, 2.432, 9.836], [7.843, 4.937, 9.018], [9.776, 2.42, 5.506], [7.566, 7.88, 10.098], [1.781, 8.284, 9.396], [1.421, 3.504, 6.671], [3.222, 7.095, 7.707], [9.314, 3.907, 10.931], [3.409, 7.758, 6.229], [8.639, 8.682, 7.836], [9.61, 6.418, 13.324], [4.869, 7.239, 5.72], [4.077, 8.419, 10.924], [10.0, 7.893, 5.606], [8.78, 8.806, 6.188], [2.249, 10.309, 10.851], [7.026, 10.352, 9.043], [6.641, 4.413, 11.379], [1.386, 7.95, 14.362], [1.996, 6.592, 15.013], [1.677, 3.76, 11.043], [5.224, 0.85, 7.06], [3.758, 9.966, 8.745], [2.678, 0.616, 13.234], [4.14, 4.828, 10.575], [0.204, 5.249, 5.251], [0.657, 6.54, 7.489], [3.016, 9.201, 9.961], [5.748, 2.313, 6.539], [9.291, 0.716, 10.236], [1.91, 9.269, 15.234], [6.146, 2.531, 19.009], [7.849, 2.522, 22.684], [4.438, 3.918, 12.957], [3.807, 10.196, 14.643], [4.664, 4.276, 18.513], [4.717, 7.768, 18.565], [3.605, 6.038, 18.74], [3.691, 2.362, 18.423], [2.599, 6.027, 22.678], [9.984, 7.774, 18.538], [10.291, 2.525, 22.627], [7.599, 9.678, 15.148], [7.851, 6.021, 22.679], [2.592, 9.526, 22.682], [10.245, 7.778, 20.67], [8.996, 7.774, 22.257], [8.6, 7.595, 17.026], [6.409, 9.522, 21.157], [0.921, 2.646, 18.996], [8.996, 0.771, 22.259], [0.846, 7.815, 17.141], [7.522, 4.269, 20.867], [5.223, 0.985, 14.208], [6.443, 0.819, 17.02], [3.743, 0.773, 22.257], [4.995, 0.772, 20.672], [7.524, 0.77, 20.871], [2.098, 2.697, 17.152], [4.996, 7.771, 20.67], [3.743, 7.775, 22.254], [3.745, 4.274, 22.258], [10.222, 0.79, 18.628], [6.176, 9.482, 18.93], [8.962, 9.763, 18.251], [1.159, 6.027, 21.151], [7.326, 2.694, 17.282], [6.125, 6.005, 19.046], [6.409, 6.021, 21.156], [7.523, 7.773, 20.869], [4.995, 4.272, 20.674], [10.246, 0.773, 20.671], [0.87, 9.502, 19.061], [10.292, 6.026, 22.624], [2.197, 6.15, 17.081], [8.825, 6.015, 18.942], [3.614, 9.575, 18.852], [2.273, 7.777, 20.863], [2.274, 0.776, 20.865], [3.752, 0.229, 16.613], [6.408, 2.519, 21.157], [7.402, 6.007, 17.478], [1.156, 9.527, 21.152], [8.938, 2.349, 18.434], [4.886, 0.683, 18.45], [10.287, 9.527, 22.626], [1.16, 2.525, 21.154], [2.598, 2.526, 22.683], [6.082, 7.635, 17.028], [9.176, 5.294, 14.362], [0.873, 5.987, 18.912], [8.618, 4.384, 17.012], [5.034, 9.522, 22.624], [8.996, 4.27, 22.254], [5.04, 2.522, 22.631], [5.042, 6.026, 22.63], [7.844, 9.522, 22.69], [2.274, 4.275, 20.867], [3.286, 4.373, 16.955], [10.022, 4.341, 18.573], [10.246, 4.271, 20.668], [2.156, 9.461, 17.361], [0.27, 0.432, 12.434], [1.812, 2.631, 15.201], [0.715, 4.284, 16.923], [7.176, 0.874, 14.347], [10.006, 3.552, 15.109], [8.178, 2.251, 15.437], [4.348, 8.595, 13.661], [1.068, 0.796, 17.161], [3.385, 7.819, 17.023], [7.351, 9.267, 17.07], [2.591, 2.852, 13.257]]}, "notes_on_the_results": {"known_limit": "Where our DFT code holds a lanthanide's 4f shell in the core, it uses pslibrary's PAW files with an added f projector. That projector was set by agreement with VASP, so a repeat in VASP isn't wholly independent. "}, "run_times": ["melt and quench of 2 cells with the learned potential PET-MAD, 64 runs (155 atoms): 1,913 to 5,503 s each on 4 vCPUs (AMD EPYC, Intel Xeon).", "r²SCAN relaxation in our DFT code, 128 runs (155 atoms): 96 to 713 s each on 16 vCPUs (AMD EPYC, Intel Xeon).", "HSE06 single point in our DFT code, 4 runs (155 atoms): 552 to 812 s each on 16 vCPUs (AMD EPYC)."]}